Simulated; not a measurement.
{"material": "amorphous Al₀.₆Sc₀.₄O₁.₅ on InGaAs₂", "family": "amorphous insulators on silicon, germanium and other cubic channels", "design": {"channel": "InGaAs2", "host": "Al", "guest": "Sc", "share": 0.4, "nitrogen": 0}, "what": "one cell of amorphous Al₀.₆Sc₀.₄O₁.₅", "formula": "Al29Sc19O72", "method": "Quenched from the melt with the learned potential PET-MAD, which also gave the vibrations, and relaxed with its cell in r²SCAN (our DFT code). The gap with vibrations is from one snapshot, so its difference from the gap at rest is noisy. A gap is at Γ. It passes over one filled level for every 20 anions, and up to as many empty ones that are spread over fewer than ten atoms. Our DFT code is version 0.2.0, and VASP is version 6.6.1, in our patched build r10. PET-MAD gives forces in two ways, as the gradient of its energy and by a quicker direct prediction, which needn't agree with it. This cell was quenched with the gradient, and the glasses in the method's own check against measurements with the direct forces. The optical permittivity is from r²SCAN in VASP.", "check_against_measurements": {"summary": "This method failed its check, against internal photoemission from one group on 12 channels and photoemission from seven groups on silicon. Between channels, a change in the insulator's conduction edge over the channel's valence edge was 0.68 eV off (root mean square), where 0.5 was allowed and predicting no change gives 0.70. A change of insulator was 0.69 eV off for electrons, against 0.64, and 0.87 for holes, against 0.92. Without silica, both were about twice as far off as predicting no change. Against internal photoemission, the conduction edges of insulators other than silica lay 0.5 eV too low on silicon, on average, and 0.5 eV too high on germanium. Barriers for holes were 0.7 eV too high on average, and Al₂O₃'s and HfO₂'s on silicon 0.9 to 2.3 eV too high. Nine of the alloy channels weren't compared, SiGe among them. The channel's gap, which the barrier for electrons subtracts, is unchecked, as are the density, the permittivity and the bonds.", "properties": {}}, "caveats": ["By our own rule, a cell is partly crystallised if its cations' strongest Bragg peak is over half a perfect crystal's. Glassy ones have 0.15 to 0.4 of it, and some lie between.", "The hybrid's gaps of these glasses can miss those of real films by about 2 eV either way. Silica's is 9.9 eV against a measured 8.9 (Afanas'ev and Stesmans, 2000)."], "quench_ps": 13.8, "partly_crystallised": false, "density_g_cm3": 3.277, "optical_permittivity_zz": 3.328, "gap_ev": {"r2scan": 4.502, "hse06": 5.635, "dielectric_dependent_pbe0": 6.879, "dielectric_dependent_pbe0_with_vibrations": 6.473}, "cations": {"Al": {"anions_around": 4.345, "median_bond_angstrom": 1.788}, "Sc": {"anions_around": 5.842, "median_bond_angstrom": 2.112}}, "largest_force_left_ev_angstrom": 0.039, "structure_from_learned_potential": {"lattice_angstrom": [[11.236, 0.0, 0.0], [0.0, 11.236, 0.0], [0.0, 0.0, 11.236]], "sites_fractional": [["O", 0.8255, 0.4554, 0.1524], ["Al", 0.0397, 0.0483, 0.0679], ["O", 0.4775, 0.3507, 0.2275], ["O", 0.1854, 0.8018, 0.2665], ["Al", 0.7235, 0.6942, 0.3746], ["O", 0.1423, 0.1102, 0.1696], ["Al", 0.2805, 0.6832, 0.2428], ["Sc", 0.1843, 0.3667, 0.9031], ["O", 0.4663, 0.0082, 0.8807], ["Al", 0.8475, 0.9511, 0.4095], ["O", 0.041, 0.4577, 0.7122], ["O", 0.36, 0.0439, 0.6613], ["O", 0.6511, 0.9057, 0.6434], ["Sc", 0.0224, 0.6147, 0.8275], ["O", 0.5693, 0.154, 0.3907], ["O", 0.591, 0.4344, 0.7799], ["O", 0.137, 0.9203, 0.0638], ["O", 0.9019, 0.5185, 0.9112], ["Al", 0.4366, 0.0627, 0.3934], ["Al", 0.4864, 0.1248, 0.0082], ["O", 0.2381, 0.31, 0.2919], ["O", 0.7905, 0.2594, 0.4476], ["O", 0.195, 0.6323, 0.6571], ["O", 0.5308, 0.2306, 0.9008], ["O", 0.1984, 0.9868, 0.8167], ["Al", 0.7125, 0.1689, 0.343], ["Sc", 0.6485, 0.5433, 0.6226], ["O", 0.0212, 0.784, 0.8874], ["Al", 0.1047, 0.9978, 0.4585], ["Al", 0.766, 0.0345, 0.1312], ["O", 0.3019, 0.4586, 0.7713], ["Al", 0.1887, 0.4724, 0.6597], ["O", 0.111, 0.0991, 0.5919], ["Al", 0.3447, 0.9372, 0.7899], ["Sc", 0.8733, 0.3778, 0.3149], ["O", 0.8777, 0.9121, 0.7092], ["O", 0.9778, 0.3858, 0.4577], ["Al", 0.2454, 0.4427, 0.3827], ["O", 0.9628, 0.6867, 0.6604], ["Sc", 0.4798, 0.3187, 0.412], ["O", 0.9967, 0.3124, 0.214], ["O", 0.8406, 0.0523, 0.5293], ["O", 0.7316, 0.2722, 0.2252], ["Sc", 0.6345, 0.4326, 0.1805], ["O", 0.0266, 0.6045, 0.1323], ["Sc", 0.0731, 0.119, 0.7733], ["O", 0.7997, 0.4126, 0.6524], ["Al", 0.3141, 0.9254, 0.5483], ["O", 0.7036, 0.6671, 0.7415], ["Al", 0.6131, 0.9471, 0.9303], ["Al", 0.1437, 0.8769, 0.9147], ["O", 0.1661, 0.864, 0.5614], ["O", 0.4183, 0.7176, 0.3063], ["O", 0.3638, 0.1922, 0.4508], ["O", 0.6015, 0.8005, 0.964], ["Al", 0.3747, 0.7327, 0.9966], ["Al", 0.4469, 0.4235, 0.7167], ["O", 0.3937, 0.845, 0.1025], ["O", 0.7729, 0.8241, 0.455], ["O", 0.0455, 0.1371, 0.3876], ["O", 0.9954, 0.9033, 0.3843], ["O", 0.1441, 0.5393, 0.931], ["Al", 0.537, 0.8336, 0.5723], ["Sc", 0.3542, 0.6573, 0.7491], ["O", 0.8414, 0.7103, 0.2593], ["O", 0.3987, 0.8239, 0.6688], ["O", 0.247, 0.3941, 0.071], ["Sc", 0.2679, 0.2065, 0.6017], ["Sc", 0.8788, 0.9043, 0.8864], ["O", 0.1969, 0.2448, 0.7666], ["Al", 0.629, 0.3538, 0.9079], ["Al", 0.7129, 0.2978, 0.5829], ["Al", 0.8889, 0.567, 0.0629], ["O", 0.3696, 0.1713, 0.0906], ["O", 0.4285, 0.2779, 0.6663], ["O", 0.3959, 0.4886, 0.4085], ["O", 0.4635, 0.564, 0.6467], ["O", 0.2563, 0.9966, 0.4081], ["O", 0.2892, 0.8019, 0.8801], ["O", 0.7688, 0.6621, 0.0337], ["Al", 0.1073, 0.2205, 0.2727], ["Sc", 0.0221, 0.724, 0.2962], ["O", 0.8128, 0.8985, 0.0703], ["Al", 0.7515, 0.7722, 0.14], ["Sc", 0.5116, 0.143, 0.7364], ["O", 0.4504, 0.6375, 0.8979], ["O", 0.2175, 0.3898, 0.5317], ["O", 0.7829, 0.5989, 0.4983], ["Sc", 0.8889, 0.2898, 0.064], ["O", 0.7246, 0.0064, 0.8416], ["O", 0.6275, 0.5659, 0.3087], ["O", 0.9999, 0.0264, 0.9158], ["O", 0.7702, 0.0314, 0.291], ["O", 0.4329, 0.9888, 0.2571], ["O", 0.2886, 0.643, 0.0919], ["O", 0.9276, 0.2063, 0.7068], ["O", 0.4595, 0.9296, 0.4788], ["Al", 0.3389, 0.3052, 0.163], ["Al", 0.0946, 0.726, 0.577], ["Al", 0.1697, 0.5385, 0.0911], ["Sc", 0.8003, 0.7732, 0.6288], ["O", 0.7745, 0.3024, 0.9231], ["O", 0.0204, 0.2916, 0.9363], ["O", 0.6351, 0.8026, 0.2397], ["O", 0.6049, 0.4663, 0.0138], ["O", 0.6191, 0.0487, 0.0604], ["O", 0.6712, 0.1657, 0.6605], ["O", 0.2012, 0.5519, 0.2784], ["Al", 0.4877, 0.8449, 0.2285], ["Al", 0.7597, 0.0226, 0.6747], ["O", 0.0438, 0.6448, 0.452], ["O", 0.5738, 0.6984, 0.4939], ["Al", 0.4953, 0.6069, 0.3878], ["Sc", 0.9324, 0.5223, 0.5594], ["Sc", 0.6327, 0.6339, 0.9086], ["Sc", 0.9013, 0.3571, 0.8038], ["Sc", 0.9569, 0.2035, 0.5296], ["Sc", 0.2552, 0.9588, 0.2025], ["O", 0.5989, 0.388, 0.5259], ["O", 0.8975, 0.1146, 0.1021]]}, "structure_after_r2scan": {"lattice_angstrom": [[11.28, -0.131, -0.081], [-0.131, 11.214, 0.081], [-0.081, 0.081, 11.175]], "sites_fractional": [["O", 0.8269, 0.4602, 0.1542], ["Al", 0.0351, 0.0457, 0.0688], ["O", 0.4798, 0.3503, 0.2225], ["O", 0.1869, 0.8007, 0.2693], ["Al", 0.7246, 0.6975, 0.3646], ["O", 0.1401, 0.1095, 0.1689], ["Al", 0.2765, 0.6811, 0.2468], ["Sc", 0.184, 0.3661, 0.9028], ["O", 0.4671, 0.0022, 0.8849], ["Al", 0.8487, 0.9545, 0.4079], ["O", 0.0401, 0.4575, 0.7122], ["O", 0.3583, 0.0419, 0.6652], ["O", 0.6529, 0.9014, 0.6387], ["Sc", 0.0243, 0.6129, 0.8285], ["O", 0.5682, 0.1536, 0.3852], ["O", 0.5895, 0.4372, 0.7827], ["O", 0.1311, 0.9177, 0.0678], ["O", 0.9092, 0.5105, 0.9166], ["Al", 0.4344, 0.0629, 0.3936], ["Al", 0.4866, 0.1207, 0.0133], ["O", 0.2437, 0.3042, 0.2925], ["O", 0.7897, 0.2603, 0.4474], ["O", 0.1954, 0.6296, 0.6482], ["O", 0.5332, 0.2278, 0.9059], ["O", 0.1996, 0.9918, 0.825], ["Al", 0.7112, 0.1697, 0.3416], ["Sc", 0.6463, 0.5435, 0.6211], ["O", 0.0173, 0.7806, 0.8882], ["Al", 0.1052, 0.0012, 0.459], ["Al", 0.7696, 0.0386, 0.1316], ["O", 0.3006, 0.4596, 0.771], ["Al", 0.1861, 0.4694, 0.6574], ["O", 0.1098, 0.0983, 0.5942], ["Al", 0.3403, 0.9356, 0.7934], ["Sc", 0.8777, 0.3775, 0.3122], ["O", 0.8754, 0.9113, 0.712], ["O", 0.9759, 0.3889, 0.46], ["Al", 0.2494, 0.4366, 0.3829], ["O", 0.9641, 0.6868, 0.6583], ["Sc", 0.4832, 0.318, 0.4085], ["O", 0.0024, 0.3176, 0.2125], ["O", 0.8408, 0.0518, 0.5295], ["O", 0.7331, 0.2739, 0.2235], ["Sc", 0.6377, 0.4339, 0.1808], ["O", 0.0315, 0.6072, 0.1321], ["Sc", 0.0709, 0.1183, 0.776], ["O", 0.7981, 0.4132, 0.6534], ["Al", 0.3135, 0.9265, 0.5499], ["O", 0.7049, 0.6667, 0.7423], ["Al", 0.6136, 0.946, 0.9363], ["Al", 0.1376, 0.8782, 0.9171], ["O", 0.1654, 0.8653, 0.5616], ["O", 0.4169, 0.7179, 0.3053], ["O", 0.3705, 0.1921, 0.4582], ["O", 0.6199, 0.8013, 0.9872], ["Al", 0.3669, 0.7341, 0.997], ["Al", 0.4448, 0.4232, 0.7199], ["O", 0.3955, 0.8491, 0.0967], ["O", 0.7759, 0.8239, 0.4495], ["O", 0.046, 0.1409, 0.3882], ["O", 0.9953, 0.9086, 0.381], ["O", 0.1481, 0.5391, 0.9312], ["Al", 0.5335, 0.8312, 0.5727], ["Sc", 0.3525, 0.6553, 0.748], ["O", 0.8372, 0.7114, 0.2475], ["O", 0.3977, 0.8229, 0.6717], ["O", 0.2468, 0.3918, 0.0721], ["Sc", 0.2688, 0.2059, 0.6053], ["Sc", 0.874, 0.8944, 0.8893], ["O", 0.1939, 0.2477, 0.7651], ["Al", 0.6305, 0.3539, 0.9094], ["Al", 0.7136, 0.2968, 0.5816], ["Al", 0.8931, 0.5718, 0.0636], ["O", 0.3681, 0.1672, 0.0905], ["O", 0.4276, 0.2757, 0.6778], ["O", 0.3991, 0.4849, 0.408], ["O", 0.4625, 0.5643, 0.6489], ["O", 0.2561, 0.0016, 0.4085], ["O", 0.2789, 0.7991, 0.8792], ["O", 0.782, 0.6684, 0.0192], ["Al", 0.1084, 0.2202, 0.2697], ["Sc", 0.0159, 0.733, 0.2901], ["O", 0.8196, 0.905, 0.0743], ["Al", 0.7388, 0.7757, 0.1228], ["Sc", 0.5139, 0.1404, 0.7404], ["O", 0.4535, 0.6522, 0.8992], ["O", 0.217, 0.3855, 0.5321], ["O", 0.7794, 0.6014, 0.4969], ["Sc", 0.8937, 0.296, 0.061], ["O", 0.721, 0.002, 0.8409], ["O", 0.6256, 0.5667, 0.3075], ["O", 0.9968, 0.0201, 0.9165], ["O", 0.7714, 0.0359, 0.2911], ["O", 0.4316, 0.9869, 0.258], ["O", 0.288, 0.6425, 0.0956], ["O", 0.9263, 0.2045, 0.7061], ["O", 0.4567, 0.9305, 0.4816], ["Al", 0.3404, 0.3019, 0.1614], ["Al", 0.0938, 0.7254, 0.5724], ["Al", 0.17, 0.5352, 0.094], ["Sc", 0.8001, 0.7735, 0.6251], ["O", 0.7741, 0.3027, 0.9225], ["O", 0.0219, 0.2864, 0.9335], ["O", 0.634, 0.8009, 0.2383], ["O", 0.6107, 0.4696, 0.0121], ["O", 0.6212, 0.0485, 0.0637], ["O", 0.6708, 0.1635, 0.6599], ["O", 0.2027, 0.5448, 0.2793], ["Al", 0.4873, 0.8457, 0.2261], ["Al", 0.7587, 0.0207, 0.6751], ["O", 0.0373, 0.6497, 0.4458], ["O", 0.5706, 0.6983, 0.4951], ["Al", 0.4955, 0.6075, 0.3855], ["Sc", 0.9283, 0.5249, 0.558], ["Sc", 0.6345, 0.6326, 0.9077], ["Sc", 0.901, 0.3544, 0.8016], ["Sc", 0.9575, 0.2042, 0.5295], ["Sc", 0.2544, 0.9603, 0.2023], ["O", 0.5985, 0.3855, 0.528], ["O", 0.8999, 0.1209, 0.1009]]}, "run_times": ["r²SCAN and HSE06 on the channel's crystal in our DFT code (8 atoms): 279 s on 16 vCPUs (AMD EPYC).", "melt and quench of the insulator on the channel with PET-MAD, 10 runs (260 atoms): 1,115 to 1,648 s each on 16 vCPUs (AMD EPYC).", "r²SCAN relaxation of the stack in our DFT code, 10 runs (260 atoms): 337 to 635 s each on 16 vCPUs (Intel Xeon).", "melt, quench and vibrations of the glass with PET-MAD, on its energy's gradient, 6 runs (120 atoms): 4,727 to 6,470 s each on 4 vCPUs (AMD EPYC).", "r²SCAN relaxation of the glass in our DFT code, 6 runs (120 atoms): 96 to 236 s each on 16 vCPUs (AMD EPYC, Intel Xeon).", "levels of the glass in our DFT code, once with HSE06 and twice with dielectric-dependent PBE0, 6 runs (120 atoms): 203 to 585 s each on 16 vCPUs (AMD EPYC, Intel Xeon)."]}